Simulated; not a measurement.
{"formula": "Cd5TeS4", "space_group": "R3m", "property": "infrared spectrum", "method": {"name": "r²SCAN+rVV10, from the harmonic vibrations at Γ and the Born charges, with the response to a field in r²SCAN", "program": "dft", "known_error": "In our tests of r²SCAN on 200 measured infrared and Raman lines of 41 crystals, half of the frequencies were within 1.6% and nine in ten within 7%, soft ones worst, but no intensity was compared with a measurement."}, "notes": ["By symmetry, the optical modes are 9A1 + 9E, seen in both Raman and infrared spectra.", "Only a few kinds of bond are examined in naming a mode's motion, so it may also stretch others.", "The lines are at their harmonic, transverse frequencies. Stability away from Γ wasn't calculated. Intensities are areas, averaged over directions and for a mole of the formula as it's written. A relative one has the largest as 100. Brackets give the direction of the field that is absorbed. Only the main shares of the kinetic energy are given.", "The remaining notes are on the crystal's structure and ground state.", "With spin–orbit coupling a gap in r²SCAN+rVV10 is usually too narrow, so it needn't be nearer the real one than the gap without."], "caution": "Some of these results are doubtful; see the notes after them.", "structure": {"cell": {"a": 4.226, "c": 51.896}, "sites": [["Cd", "3a", 0, 0, 0], ["Cd", "3a", 0, 0, 0.1909], ["Cd", "3a", 0, 0, 0.3966], ["Cd", "3a", 0, 0, 0.5883], ["Cd", "3a", 0, 0, 0.7938], ["Te", "3a", 0, 0, 0.6425], ["S", "3a", 0, 0, 0.0485], ["S", "3a", 0, 0, 0.2399], ["S", "3a", 0, 0, 0.4456], ["S", "3a", 0, 0, 0.8427]], "relaxed_in": "r²SCAN+rVV10", "starting_structure": "a calculated one from the Alexandria database"}, "values": {"infrared_active_lines": 18, "strongest_line_cm-1": null}, "ground_state": {"method": "r²SCAN+rVV10", "program": "dft", "energy_above_hull_meV_per_atom": 33, "magnetic_order": "none"}, "notes_on_the_results": {"notes": ["In r²SCAN+rVV10 the least direct gap is only 0.15 eV, under our limit of 0.3 eV, below which the response to a field may not be converged. So the spectrum's numbers are only as calculated, and none but the number of lines counts as a value.", "The Born charges, as means over directions and each element's atoms, are 2.20 for Cd, −1.83 for Te and −2.30 for S.", "Spin–orbit coupling closes the gap in r²SCAN+rVV10, so these values, which leave it out, may be far off.", "The remaining notes are on the crystal's structure and ground state.", "Another structure of this formula, one from the Materials Project in space group I-4m2, lies 10 meV per atom below the crystal.", "In r²SCAN+rVV10, a gap as narrow as this crystal's is often half the real one, or less."]}, "run_times": {"this_property": ["r²SCAN+rVV10 finite-difference Γ-point phonons with their ground state (10 atoms, 169 k-points): 2.1 min on 16 vCPUs (AMD EPYC).", "r²SCAN DFPT permittivity and Born charges with their ground state (10 atoms, 169 k-points, 2,888-point k-mesh for the density and further k-points of its own for the field's response): 1.9 min on 16 vCPUs (AMD EPYC).", "Together these used 65 vCPU-minutes."]}}